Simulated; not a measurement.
{"formula": "CsAg5Te3", "space_group": "P4_2/mnm", "property": "relaxed structure and ground state", "method": {"name": "AM05", "program": "VASP 6.6.1", "in_general": "The crystal is relaxed with density functional theory in VASP, a plane-wave PAW code, using AM05, a GGA functional, with spin. DFT starts from a learned potential's guess (PET-MAD or PET-OMat) where that lies near the starting structure, and from the starting structure too where the guess goes far. A few collinear magnetic orders are tried wherever a moment survives, and the relaxation keeps the starting symmetry unless such an order lowers it. All this is at 0 K, for perfectly ordered crystals, without zero-point energy, spin–orbit coupling, a Hubbard U or long-range dispersion forces. VASP gives the energies, forces and stresses, and our own optimiser moves the atoms and the cell, with the stress corrected for the finite cutoff."}, "structure": {"cell": {"a": 14.592, "c": 4.519}, "sites": [["Cs", "4f", 0.1113, 0.1113, 0], ["Ag", "4g", 0.1812, 0.8188, 0], ["Ag", "8i", 0.0156, 0.3989, 0], ["Ag", "8i", 0.2101, 0.4178, 0], ["Te", "4f", 0.3974, 0.3974, 0], ["Te", "8i", 0.174, 0.6156, 0]], "relaxed_in": "AM05", "starting_structure": "a measured one from the Crystallography Open Database", "before_relaxation": {"space_group": "P4_2/mnm", "cell": {"a": 14.672, "c": 4.601}, "sites": [["Cs", "4f", 0.1133, 0.1133, 0], ["Ag", "4g", 0.1762, 0.8238, 0], ["Ag", "8i", 0.0177, 0.3955, 0], ["Ag", "8i", 0.2142, 0.4184, 0], ["Te", "4f", 0.4003, 0.4003, 0], ["Te", "8i", 0.1721, 0.6154, 0]]}}, "values": {"volume_Å3_per_atom": 26.73, "density_g_per_cm3": 7.28, "formation_energy_eV_per_atom": -0.271, "band_gap_eV": 0.0, "magnetic_order": "none"}, "measured": ["Measured at an unlisted temperature: a = 14.672 Å and c = 4.601 Å (Li et al., Journal of Alloys and Compounds, 1995; COD 1509919). The relaxed volume is 2.9% smaller. In the measured cell, the relaxed fractional coordinates put every atom within 0.11 Å of its measured place."], "notes_on_the_results": {"notes": ["Relaxed CsAg₅Te₃: space group P4_2/mnm, 36 atoms in the primitive cell, 26.73 Å³ per atom, 7.28 g/cm³", "Neighbours: Cs has 8 Te (4 at 3.85 and 4 at 3.86 Å) [CsTe₈ cube]. Ag1 has 4 Te (2 at 2.78 and 2 at 2.97 Å) and 4 Ag at 3.12 Å [AgTe₄ tetrahedron, angles 94 to 113°]. Ag2 has 3 Te (1 at 2.77 and 2 at 2.89 Å) and 8 Ag at 2.85 to 3.11 Å. Ag3 has 4 Te (1 at 2.75, 1 at 2.93 and 2 at 2.97 Å) and 5 Ag (1 at 2.85, 2 at 3.11 and 2 at 3.12 Å) [AgTe₄ tetrahedron, angles 99 to 114°]. Te1 has 4 Ag (2 at 2.75 and 2 at 2.78 Å) and 4 Cs at 3.85 Å [TeAg₄Cs₄ square antiprism]. Te2 has 7 Ag at 2.77 to 2.97 Å and 2 Cs at 3.86 Å.", "Formation energy: −0.271 eV per atom, from bcc Cs (space group Im-3m), fcc Ag (space group Fm-3m) and trigonal Te (space group P3_121).", "Magnetism: no moments. No lower state came from starting with parallel spins.", "Band gap (AM05): none, or under 0.05 eV, as the valence and conduction bands touch or nearly do. They are at most 0.01 eV apart, and the search goes no further. The density of states at the Fermi level, averaged over about 0.1 eV, is 0.03 per eV per atom."]}, "run_times": {"this_calculation": ["The learned potential PET-MAD, first guess at the structure, which DFT may not use (36 atoms): 12 s on 4 vCPUs (AMD EPYC).", "VASP, AM05 single point, 5 runs (36 atoms): from 6.1 min (6 k-points, spin-polarised, light settings) to 19 min (32 k-points, spin-polarised, light settings) on 32 vCPUs, summing to 57 min.", "The learned potential PET-OMat, finite-difference Hessian to precondition DFT's relaxation (36 atoms): 14 s on 4 vCPUs (AMD EPYC).", "VASP, AM05 relaxation (36 atoms, 20 k-points, 4 steps): 45 min on 32 vCPUs (Intel Xeon).", "VASP, AM05 single point with band energies (36 atoms, 81 k-points, bands at 137 k-points): 89 min on 32 vCPUs (Intel Xeon).", "Together these used 102 vCPU-hours."]}}